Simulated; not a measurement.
{"formula": "Li2AgPuBr8", "space_group": "P-1", "property": "orbital make-up of the electronic states", "method": {"name": "r²SCAN+U (U = 1 eV on Pu), with Löwdin's projections of the states", "program": "dft", "known_error": "We haven't tested it with a U on an f shell, and without a U another choice of orbitals often changes a share by 10 to 60% of itself, and typically moves a centre by 0.1 eV, or by 0.3 for an early metal's d and 0.7 for a metal's p."}, "notes": ["The DFT code projects the states on free atoms' orbitals, made orthogonal by Löwdin's method, and our own script averages over energy, so counts and shares are approximate.", "A shell's centre is the mean energy of the middle 80% of its filled states, over all its element's atoms, and its marks are the means around their 10% and 90% points. Its count includes its share of the bonds, so a formally empty shell has one too.", "Energies are from the valence-band top, and states are counted down to −12 eV, or −17 for Pu 6d and Br 4p. A shell may have gaps between its marks, so its centre is a mean and needn't be a level. Weight in a distant band can pull a mark far out, and the centre too.", "The U lowers the filled states of the shell that it acts on and raises the empty ones, so these figures depend on its size.", "In reality the 5f states of Pu are much changed by spin–orbit coupling and by correlation, which are left out, so their figures are only a rough guide.", "The shares of the highest filled and the lowest empty state are means over any states that are degenerate with them. Those within 0.3 eV can differ, since a flatter band nearby can outweigh that state.", "The rest of the states lies in shells that aren't named, such as most elements' outer s, or in no orbital, as between the atoms. Most metals' empty p shells aren't projected on, so their neighbours' counts and shares take in part of that weight.", "The d shell of Pu is wide enough to take in part of the neighbours' states, so its weight in the filled states can be too high.", "These states are calculated without spin–orbit coupling, which would split Br 4p.", "The remaining notes are on the crystal's structure and ground state.", "r²SCAN+U can choose the wrong magnetic order, or give one to a crystal that really has none."], "caution": "The crystal's structure or ground state is in some doubt; see the notes after the results.", "values": {"filled_shells": {"Ag 4d": {"electrons_per_atom": 9.7, "centre_eV": -3.4, "lower_mark_eV": -4.4, "upper_mark_eV": -1.6}, "Pu 6d": {"electrons_per_atom": 2.3, "centre_eV": null, "lower_mark_eV": null, "upper_mark_eV": -2.0}, "Pu 5f": {"electrons_per_atom": 4.9, "centre_eV": -2.59, "lower_mark_eV": -3.2, "upper_mark_eV": -1.3}, "Br 4p": {"electrons_per_atom": 5.4, "centre_eV": -2.03, "lower_mark_eV": -3.6, "upper_mark_eV": -0.9}}, "shares_within_0.3_eV_of_the_valence_band_top_percent": {"Br 4p": 74, "Ag 4d": 22, "Pu 5f": 1, "Pu 6d": 1, "the rest": 2}, "shares_within_0.3_eV_of_the_conduction_band_bottom_percent": {"Pu 5f": 52, "Br 4p": 35, "Ag 4d": 10, "Pu 6d": 1, "the rest": 2}, "shares_of_the_highest_filled_state_percent": {"Br 4p": 77, "Ag 4d": 20, "Pu 5f": 2, "the rest": 2}, "shares_of_the_lowest_empty_state_percent": {"Br 4p": 60, "Ag 4d": 22, "Pu 5f": 14, "Pu 6d": 2, "the rest": 2}}, "structure": {"cell": {"a": 6.7, "b": 6.957, "c": 8.007, "alpha": 87.25, "beta": 87.97, "gamma": 78.2}, "sites": [["Li", "2i", 0.4517, 0.4456, 0.2476], ["Ag", "1a", 0, 0, 0], ["Pu", "1b", 0, 0, 0.5], ["Br", "2i", 0.1909, 0.1541, 0.7536], ["Br", "2i", 0.2511, 0.1555, 0.276], ["Br", "2i", 0.2599, 0.6377, 0.5165], ["Br", "2i", 0.299, 0.6817, 0.0034]], "relaxed_in": "r²SCAN+U (U = 1 eV on Pu)", "starting_structure": "a calculated one from the Alexandria database"}, "ground_state": {"method": "r²SCAN+U", "program": "dft", "energy_above_hull_meV_per_atom": 49, "magnetic_order": "antiferromagnetic"}, "notes_on_the_results": {"notes": ["Part of Pu 6d lies far down, among the s bands, which pull its lower mark down to −14.5 eV, and can pull its centre too, which comes out at −5.02 eV, so neither is given as a value.", "The remaining notes are on the crystal's structure and ground state.", "The ground state's moments on plutonium are the spins alone, without the orbital moments that spin–orbit coupling brings. The real moments on plutonium, and their order, may be quite different, or they may vanish.", "The electrons with a U may settle in several states, and this is the lowest that a search found in this cell."]}, "run_times": {"this_property": ["r²SCAN+U single point with density of states (24 atoms, 60 k-points, 280-point k-mesh for the density of states, spin-polarised): 4.0 min on 16 vCPUs (Intel Xeon)."]}}